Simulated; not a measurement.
{"formula": "SnS2", "space_group": "P-3m1", "property": "point defect", "of": {"defect": "F on S's site"}, "method": {"name": "DD-RSH-CAM supercell at one k-point, with the atoms held where r²SCAN+rVV10 left them after a search in PBEsol, and corrected for its size", "program": "VASP 6.6.1, with our DFT code for the band gap and the permittivities, and pydefect 0.10.1 for the correction", "known_error": "Seventeen donors' levels were 0.19 eV from measured ones on average, but the six deeper than 0.1 eV were 0.4 off and the worst 1.7."}, "notes": ["Charges from +1 to −1 were calculated, in a supercell of 54 atoms whose images lie 11.0 Å apart. There, at one mean-value k-point, away from Γ, VASP relaxed nine defect structures with PBEsol, and then, with r²SCAN+rVV10, the best at each charge that the defect held. A relaxation stops, often at its first step in the second functional, once it is predicted to gain under 4 meV more in the first or 8 meV in the second, and that gain is counted. One that runs out of steps may have up to 50 meV left. The size correction (after Kumagai and Oba) uses a static permittivity of 5.6 to 17.0 by axis.", "VASP then ran DD-RSH-CAM on four of the defect's structures and on the perfect cell, with the atoms held. Those are the states that were stable in r²SCAN or might become so, and the hybrid hasn't tested any other charge. The valence-band top is the perfect cell's highest level, moved by r²SCAN's step from its k-point to the true top, and the gap of 2.7 eV is DD-RSH-CAM's by our DFT code. These values leave out spin–orbit coupling, which hardly changes the ground state's gap. DD-RSH-CAM's share of exact exchange falls from 100% at short range to 15% at long range, which is the inverse of the crystal's electronic permittivity, and is half way between at 0.4 Å.", "Only the nearest neighbours are listed, so longer bonds may be left out.", "The remaining notes are on the crystal's structure and ground state.", "The gap in r²SCAN+rVV10 is typically 20 to 30% too narrow, by our tests."], "caution": "Some of these results are doubtful; see the notes after them.", "values": {"host_band_gap_eV": 2.69, "stable_charges": [1, 0, -1], "further_charges_may_be_stable": true, "transition_levels": [{"charges": "+1/0", "above_valence_band_eV": 2.25, "below_conduction_band_eV": 0.44}, {"charges": "0/-1", "above_valence_band_eV": 2.47, "below_conduction_band_eV": 0.22}]}, "structure": {"cell": {"a": 3.661, "c": 5.965}, "sites": [["Sn", "1a", 0, 0, 0], ["S", "2d", "1/3", "2/3", 0.2455]], "relaxed_in": "r²SCAN+rVV10", "starting_structure": "a measured one from the Crystallography Open Database"}, "ground_state": {"method": "r²SCAN+rVV10", "program": "our DFT code", "energy_above_hull_meV_per_atom": 0, "magnetic_order": "none"}, "notes_on_the_results": {"notes": ["As the Fermi level rises through the gap, the defect's charge goes from +1 to 0, then −1. (+1/0) lies 2.25 eV above the valence-band top and 0.44 eV below the conduction-band bottom. (0/−1) lies 2.47 eV above the valence-band top and 0.22 eV below the conduction-band bottom.", "Counting from the valence-band top, the study from r²SCAN+rVV10's energies, in HSE06's gap of 2.3 eV, has (+1/0) at 1.79 eV. That puts (+1/0) 0.53 eV below HSE06's conduction-band bottom. That study's energy at a charge of 0 isn't plain r²SCAN's, whose self-interaction tends to spread a carrier. The trapped electron's energy is taken from its orbital, as calculated in the same structure without that carrier. Not all of that study's levels are settled.", "At a charge of +1, it has 3 Sn at 2.35 to 2.43 Å, where S had 3 Sn at 2.57 Å, and lies 0.6 Å off the site. At a charge of 0, with one unpaired electron and 37% of the atoms' spin on one Sn, it has 3 Sn at 2.25 to 2.68 Å, where S had 3 Sn at 2.57 Å, and lies 0.6 Å off the site. At a charge of −1, it has 3 Sn at 2.23 to 2.67 Å, where S had 3 Sn at 2.57 Å, and lies 0.7 Å off the site.", "With self-interaction taken out, the study in r²SCAN traps an electron 0.53 eV from the conduction-band bottom, at a charge of 0. Methods can differ by half an eV or more on such a carrier, even on one structure.", "No starting structure put a second electron into the first one's distortion, so a state with two may lie lower than any here, which would deepen its level or add one.", "The charge 0 is stable by only 0.11 eV, which is within this method's error, so it may not be stable at all."]}, "run_times": {"this_property": ["Our DFT code, r²SCAN DFPT permittivity and Born charges with their ground state (3 atoms, 243 k-points, further k-points of its own for the field's response): 18 s on 4 vCPUs (AMD EPYC).", "Our DFT code, RPA@r²SCAN dielectric matrix at one q-point with its ground state (3 atoms, 9 k-points, 621 empty bands, 150 eV screening cutoff): 5 s on 4 vCPUs (AMD EPYC).", "Our DFT code, DD-RSH-CAM single point (3 atoms, 196 k-points): 13 s on 16 vCPUs (AMD EPYC).", "Our DFT code, DD-RSH-CAM's screened stand-in single point with band energies (3 atoms, 196 k-points, bands at 3 k-points): 21 s on 16 vCPUs (AMD EPYC).", "Our DFT code, r²SCAN single point, 2 runs (3 atoms): 3 s (196 k-points) and 4 s (700 k-points) on 4 vCPUs.", "Our DFT code, r²SCAN single point with band energies, 4 runs (3 atoms): from 3 s (196 k-points, bands at 32 k-points) to 7 s (288 k-points, bands at 4 k-points) on 4 vCPUs, summing to 18 s.", "Our DFT code, HSE06 single point with band energies (3 atoms, 196 k-points, bands at 3 k-points): 13 s on 16 vCPUs (AMD EPYC).", "Our DFT code, r²SCAN DFPT Γ-point phonons, permittivity and Born charges with their ground state (3 atoms, 243 k-points, further k-points of its own for the field's response): 20 s on 4 vCPUs (AMD EPYC).", "pydefect, finite-size charge corrections, 14 runs: 2 to 4 s each on 4 vCPUs, summing to 42 s.", "Its runs, timed or not, include those on the perfect crystal, and the semilocal search for the defect's structures."]}}